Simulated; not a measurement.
{"formula": "Ta6Nb5Pt", "space_group": "Immm", "property": "Bader charges", "method": {"name": "r²SCAN, with Bader's analysis of the density", "program": "our DFT code", "known_error": "In our tests on over 100 crystals, our DFT code's and VASP's mean charges of an element differed by 0.01 e in the median, and by about 0.3 e at most, in perchlorates, where our DFT code's match a calculation with all the electrons."}, "notes": ["Sites are numbered by element in the order of the structure's list, and are given only where an element's atoms differ by 0.05 e or more.", "A Bader charge is not an oxidation state: in a salt it's usually smaller, and in an alloy it also counts how the atoms share the space.", "Our own script averages the atoms' charges, and gives any maximum of the density on a bond between two like atoms of a non-metal or metalloid to those atoms.", "Electrons between the atoms, as in an electride, count as an atom's unless the density has a maximum there.", "The values leave out spin–orbit coupling."], "structure": {"cell": {"a": 4.686, "b": 6.552, "c": 13.8}, "sites": [["Ta", "4g", 0, 0.2483, 0], ["Ta", "8l", 0, 0.2519, 0.3326], ["Nb", "2b", 0, 0.5, 0.5], ["Nb", "4i", 0, 0, 0.1656], ["Nb", "4j", 0.5, 0, 0.3347], ["Pt", "2c", 0.5, 0.5, 0]], "relaxed_in": "r²SCAN", "starting_structure": "a calculated one from the Alexandria database"}, "values": {"mean_charges_e": {"Ta": 0.21, "Nb": 0.13, "Pt": -1.92}, "charges_of_unlike_sites_e": {"Ta1": 0.3, "Ta2": 0.16, "Nb1": 0.12, "Nb2": 0.18, "Nb3": 0.1}, "mean_basin_volumes_Å3": {"Ta": 17.5, "Nb": 16.7, "Pt": 23.1}}, "ground_state": {"method": "r²SCAN", "program": "our DFT code", "energy_above_hull_meV_per_atom": 10, "magnetic_order": "none"}, "run_times": {"this_property": ["Our DFT code, r²SCAN single point with Bader charges (12 atoms, 432 k-points): 21 s on 16 vCPUs (AMD EPYC)."]}}